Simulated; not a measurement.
{"formula": "Li2MgGeS4", "space_group": "Pmn2_1", "property": "effective masses", "method": {"name": "r²SCAN without spin–orbit coupling or phonons, as the bare bands' conductivity masses, averaged over each edge's carriers at 300 K", "program": "The DFT code and BoltzTraP2 26.3.1", "known_error": "In our tests against HSE06 with spin–orbit coupling, r²SCAN's mean masses were 8% off for the electrons of 12 semiconductors and 13% off for the holes of nine, which were mostly too light."}, "notes": ["A carrier's mass is the harmonic mean over directions.", "The distance to the next band is the least at one k-point, among the states within 0.1 eV of the edge.", "Coordinates of k are in the reciprocal axes of the conventional cell.", "The remaining notes are on the crystal's structure and ground state.", "The gap in r²SCAN is typically 20 to 30% too narrow, by our tests."], "values": {"electron_mass_mₑ": 0.84, "electron_masses_by_direction_mₑ": {"along a": 0.47, "along c": 1.1, "along b": 2.0}, "electron_density_of_states_mass_mₑ": 2.4, "effective_density_of_conduction_states_at_300_K_per_cm3": 9.2e+19, "conduction_bottom_at": "near k = (0, 0, 0.38)", "distance_to_the_next_conduction_band_eV": 0.0, "hole_mass_mₑ": 1.7, "hole_masses_by_direction_mₑ": {"along a": 0.68, "along c": 3.9, "along b": 19}, "hole_density_of_states_mass_mₑ": 3.8, "effective_density_of_valence_states_at_300_K_per_cm3": 1.9e+20, "valence_top_at": "near k = (0, 0.08, 0)", "distance_to_the_next_valence_band_eV": 0.01}, "structure": {"cell": {"a": 7.673, "b": 6.866, "c": 6.315}, "sites": [["Li", "4b", 0.2457, 0.1691, 0], ["Mg", "2a", 0, 0.3513, 0.4969], ["Ge", "2a", 0, 0.6706, 0.0027], ["S", "2a", 0, 0.3655, 0.8878], ["S", "2a", 0, 0.6807, 0.354], ["S", "4b", 0.2344, 0.8283, 0.8856]], "relaxed_in": "r²SCAN", "starting_structure": "a calculated one from the Alexandria database"}, "ground_state": {"method": "r²SCAN", "program": "dft", "energy_above_hull_meV_per_atom": 0, "magnetic_order": "none"}, "run_times": {"this_property": ["r²SCAN single point with band energies, 6 runs (16 atoms, 36 k-points): from 11 s (bands at 39 k-points) to 47 s (bands at 320 k-points) on 16 vCPUs (Intel Xeon), summing to 3.1 min.", "r²SCAN single point with band energies (16 atoms, 36 k-points, bands at 1 k-point): 8 s on 4 vCPUs (AMD EPYC).", "BoltzTraP2, band interpolation and Boltzmann transport (16 atoms, 8 bands, 719 irreducible k-points): 16 s on 4 vCPUs (AMD EPYC).", "Together these used 51 vCPU-minutes."]}}